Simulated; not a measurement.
{"formula": "CdIn6Cl8", "space_group": "R-3", "property": "refractive index and optical absorption", "method": {"name": "r²SCAN+rVV10 by independent particles, moved to HSE06's gap, without excitons, local fields, phonons or spin–orbit coupling", "program": "dft", "known_error": "In our tests on 54 crystals with direct gaps over 1.2 eV, it missed the refractive index measured below the gap by 3% on average, while Abbe numbers were about a quarter too high, and absorption near the edge was often only half the measured."}, "notes": ["The onsets share the error of HSE06's gap. In our tests on 31 oxides and halides of Zn, Cd, Ga, In, Ge, Sn or Sb, HSE06's gap was nearly always narrower than the measured one, by 0.55 eV on average.", "Coordinates of k are in the reciprocal axes of the conventional cell.", "The remaining notes are on the crystal's structure and ground state.", "The gap of a halide in r²SCAN+rVV10 is typically 25 to 35% too narrow, by our tests."], "caution": "The crystal's structure or ground state is in some doubt; see the notes after the results.", "structure": {"cell": {"a": 9.399, "c": 17.396}, "sites": [["Cd", "3a", 0, 0, 0], ["In", "18f", 0.0141, 0.4052, 0.9134], ["Cl", "6c", 0, 0, 0.2765], ["Cl", "18f", 0.0336, 0.7887, 0.9156]], "relaxed_in": "r²SCAN+rVV10", "starting_structure": "a calculated one from the Alexandria database"}, "values": {"refractive_index_at_long_wavelengths": 2.21, "electronic_permittivity": 4.9, "refractive_index_at_589_nm": 2.38, "refractive_index_at_589_nm_by_polarisation": {"across c": 2.33, "along c": 2.46}, "birefringence_at_long_wavelengths": 0.075, "birefringence_at_589_nm": 0.135, "abbe_number": 8.9, "onset_of_direct_absorption_at_1_per_μm_eV": 3.21, "onset_above_band_gap_eV": 0.03, "onset_of_direct_absorption_at_10_per_μm_eV": 3.24, "direct_absorption_at_589_nm_per_μm": 0, "efficiency_of_an_ideal_solar_cell_0.5_μm_thick_by_direct_absorption_percent": 2.7}, "ground_state": {"method": "r²SCAN+rVV10", "program": "dft", "energy_above_hull_meV_per_atom": 32, "magnetic_order": "none"}, "notes_on_the_results": {"notes": ["Every transition is moved up by 0.41 eV, which makes the least direct gap 3.21 eV, as in HSE06. The band gap in HSE06 is 3.18 eV, and without phonons nothing is absorbed between the two.", "The transition across r²SCAN+rVV10's least direct gap, at a point near k = (0.44, 0.11, 0.17), is allowed: its Kane energy 2|p|²/m is 1.24 eV, as a mean over polarisations (0.23 across c and 3.3 along c).", "Up to 10 eV, the mean ε₂, smoothed by 0.1 eV, has peaks of 6.6 at 4.0 eV and 7.2 at 5.8 eV.", "Sunlight (AM1.5G) offers 1.1 mA/cm² above the band gap of 3.18 eV, of which a film 500 nm thick on a mirror, with no reflection at its front, absorbs 1.0. With only the radiative loss of a perfect absorber with that gap, a film's efficiency would be 2.7%.", "The remaining notes are on the crystal's structure and ground state.", "The crystal's relaxation moved far from the starting structure."]}, "run_times": {"this_property": ["HSE06 single point with band energies (15 atoms, 3×3×3 k-mesh, bands at 6 k-points): 45 s on 16 vCPUs (Intel Xeon).", "r²SCAN+rVV10 single point with independent-particle optics (15 atoms, 50 k-points, 155 bands, k·p interpolation between the k-points): 87 s on 4 vCPUs (Intel Xeon).", "r²SCAN+rVV10 single point with independent-particle optics (15 atoms, 50 k-points, 1 k-point for the optics, 33 empty bands): 45 s on 4 vCPUs (Intel Xeon).", "Together these used 21 vCPU-minutes."]}}